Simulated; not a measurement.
{"formula": "Al2IrO6", "space_group": "P4_2/mnm", "property": "Bader charges", "method": {"name": "r²SCAN, with Bader's analysis of the density", "program": "our DFT code", "known_error": "In our tests on over 100 crystals, our DFT code's and VASP's mean charges of an element differed by 0.01 e in the median, and by about 0.3 e at most, in perchlorates, where our DFT code's match a calculation with all the electrons."}, "notes": ["A Bader charge is not an oxidation state: in a salt it's usually smaller, and in an alloy it also counts how the atoms share the space.", "Our own script averages the atoms' charges, and gives any maximum of the density on a bond between two like atoms of a non-metal or metalloid to those atoms.", "Electrons between the atoms, as in an electride, count as an atom's unless the density has a maximum there.", "The values leave out spin–orbit coupling.", "The remaining notes are on the crystal's structure and ground state.", "Without a U, r²SCAN can turn an insulating oxide or halide with moments into a metal.", "The magnetic orders were compared without spin–orbit coupling, which is strong on Ir, and can change which is lowest.", "r²SCAN can give a metal moments that are too large, or that the real one lacks, and can choose the wrong order."], "values": {"mean_charges_e": {"Al": 2.59, "Ir": 2.26, "O": -1.24}, "mean_basin_volumes_Å3": {"Al": 3.2, "Ir": 10.5, "O": 11.4}}, "structure": {"cell": {"a": 4.398, "c": 8.812}, "sites": [["Al", "4e", 0, 0, 0.332], ["Ir", "2a", 0, 0, 0], ["O", "4f", 0.3031, 0.3031, 0], ["O", "8j", 0.301, 0.301, 0.3299]], "relaxed_in": "r²SCAN", "starting_structure": "a calculated one from the Alexandria database"}, "ground_state": {"method": "r²SCAN", "program": "our DFT code", "energy_above_hull_meV_per_atom": 41, "magnetic_order": "antiferromagnetic"}, "run_times": {"this_property": ["Our DFT code, r²SCAN single point with Bader charges (36 atoms, 256 k-points, spin-polarised): 59 s on 16 vCPUs (Intel Xeon)."]}}